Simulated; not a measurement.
{"formula": "RhPdCuIn", "space_group": "F-43m", "property": "relaxed structure and formation energy", "method": {"name": "r²SCAN", "program": "dft", "known_error": "On alloys and other crystals with few anions or none in our tests, it missed measured formation enthalpies by 0.05 eV per atom and volumes by 1.5% on average. Its competing phases and elements may have used any of our builds. Put on one zero, their energies agreed within 0.13 meV per atom in nine of ten, but about one magnetic run in fifty ended in another state."}, "notes": ["A learned potential took the relaxation's first steps, and DFT finished it. No distortion of lower symmetry was looked for, except any that an order of spins or orbitals brings, so the crystal may be unstable against one.", "The hull is built from a list of measured and predicted phases of these elements, in the same method. Most of those were relaxed by a learned potential and then loosely by DFT, which in a few left the potential's cell as it was.", "In our tests the cohesive energies of 22 transition metals missed by 0.4 eV per atom on average, and a compound carries its elements' errors in proportion.", "The states at the Fermi level are averaged over about 0.1 eV.", "Our list of phases has no other structure of this formula, so none was compared."], "values": {"formation_energy_eV_per_atom": -0.351, "energy_above_hull_meV_per_atom": 7, "cohesive_energy_eV_per_atom": 4.31, "band_gap_eV": 0.0, "states_at_fermi_level_per_eV_per_atom": 0.19, "unenhanced_sommerfeld_coefficient_mJ_per_K2_per_mol_of_atoms": 0.45, "density_g_per_cm3": 10.81, "volume_Å3_per_atom": 14.89, "magnetic_order": "none", "dimensions_of_bonding": 3, "is_polar": false, "nearest_neighbours_Å": {"Pd–Cu": 2.68, "Rh–Cu": 2.68, "Rh–In": 2.68}, "neighbours": {"Rh": "4 Cu at 2.68 Å, 4 In at 2.68 Å and 6 Pd at 3.10 Å", "Pd": "4 Cu at 2.68 Å, 4 In at 2.68 Å and 6 Rh at 3.10 Å", "Cu": "4 Rh at 2.68 Å, 4 Pd at 2.68 Å and 6 In at 3.10 Å", "In": "4 Rh at 2.68 Å, 4 Pd at 2.68 Å and 6 Cu at 3.10 Å"}, "lowest_mixture_of_other_formulas": [{"formula": "Pd2CuIn", "space_group": "I4/mmm", "share_of_atoms": 0.423, "formation_energy_eV_per_atom": -0.442, "structure_is_from": "OQMD"}, {"formula": "Rh6CuIn5", "space_group": "Cmmm", "share_of_atoms": 0.346, "formation_energy_eV_per_atom": -0.448, "structure_is_from": "Alexandria"}, {"formula": "PdCu3", "space_group": "P4/mmm", "share_of_atoms": 0.154, "formation_energy_eV_per_atom": -0.102, "structure_is_from": "the Materials Project"}, {"formula": "Rh", "share_of_atoms": 0.077}], "energy_above_that_mixture_meV_per_atom": 7}, "structure": {"cell": {"a": 6.199}, "sites": [["Rh", "4a", 0, 0, 0], ["Pd", "4b", 0.5, 0.5, 0.5], ["Cu", "4c", 0.25, 0.25, 0.25], ["In", "4d", 0.75, 0.75, 0.75]], "relaxed_in": "r²SCAN", "before_relaxation": {"source": "a calculated one from the Alexandria database", "space_group": "F-43m", "cell": {"a": 6.274}, "sites": [["Rh", "4a", 0, 0, 0], ["Pd", "4b", 0.5, 0.5, 0.5], ["Cu", "4c", 0.25, 0.25, 0.25], ["In", "4d", 0.75, 0.75, 0.75]]}}, "notes_on_the_results": {"notes": ["The formation energy is relative to fcc Rh, fcc Pd (ferromagnetic in r²SCAN, unlike the real metal; the moments lower that metal by about 10 meV per Pd atom), fcc Cu and tetragonal In.", "No lower state came from starting with parallel spins."]}, "run_times": {"relaxation_and_ground_state": ["The learned potential PET-MAD, first guess at the structure, which DFT may not use (4 atoms): 13 s on 4 vCPUs (Intel Xeon).", "r²SCAN single point, 4 runs (4 atoms): from 6 s (8×8×8 k-mesh, light settings) to 7 s (8×8×8 k-mesh, spin-polarised, light settings) on 4 vCPUs (AMD EPYC), summing to 27 s.", "r²SCAN relaxation, 2 runs (4 atoms, 4 steps): 6 s (9×9×9 k-mesh) and 19 s (15×15×15 k-mesh) on 4 vCPUs (AMD EPYC).", "r²SCAN single point with band energies (4 atoms, 9×9×9 k-mesh, bands at 132 k-points): 9 s on 4 vCPUs (AMD EPYC).", "Together these used 4.9 vCPU-minutes."]}}